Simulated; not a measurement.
{"formula": "CaCrF5", "space_group": "C2/c", "property": "band gap", "method": {"name": "HSE06, without phonons or spin–orbit coupling", "program": "dft", "known_error": "In our tests on 44 magnetic insulators of 3d metals, HSE06 missed the measured gap, mostly an edge of absorption, by 0.7 eV on average, and was usually too wide."}, "notes": ["Excitations within a partly filled d shell can absorb light far below this gap.", "Coordinates of k are in the reciprocal axes of the conventional cell.", "The remaining notes are on the crystal's structure and ground state.", "r²SCAN+U can choose the wrong magnetic order, or give one to a crystal that really has none."], "values": {"band_gap_eV": 5.18, "gap_type": "direct", "valence_top_at": "zone-boundary point k = (1, 0, 0)", "conduction_bottom_at": "zone-boundary point k = (1, 0, 0)", "least_direct_gap_eV": 5.18, "sizes_of_the_largest_moments_within_atomic_spheres_μB": {"Cr": 2.4}}, "structure": {"cell": {"a": 8.965, "b": 6.459, "c": 7.532, "beta": 114.9}, "sites": [["Ca", "4e", 0, 0.4554, 0.25], ["Cr", "4a", 0, 0, 0], ["F", "4e", 0, 0.0758, 0.25], ["F", "8f", 0.0119, 0.2933, 0.9708], ["F", "8f", 0.23, 0.0213, 0.6185]], "relaxed_in": "r²SCAN+U (U = 1 eV on Cr)", "starting_structure": "a measured one from the Crystallography Open Database"}, "ground_state": {"method": "r²SCAN+U", "program": "dft", "energy_above_hull_meV_per_atom": 7, "band_gap_eV": 3.37, "magnetic_order": "antiferromagnetic"}, "run_times": {"this_property": ["HSE06 single point with band energies (14 atoms, 32 k-points, bands at 1 k-point, spin-polarised): 1.8 min on 16 vCPUs (AMD EPYC)."]}}